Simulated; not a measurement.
{"formula": "Na3ReO5", "space_group": "P3_121", "property": "Pockels effect", "method": {"name": "r²SCAN perturbation theory for χ⁽²⁾, the Raman tensors, the Born charges and the vibrations at Γ, in a clamped cell at 0 K and at low optical frequency", "program": "The DFT code, with our own scripts for combining those by Veithen, Gonze and Ghosez's formula", "known_error": "In our tests on ten bulk crystals with gaps over 1.5 eV in r²SCAN, a main entry was typically 16% from the measured one and 0.6 to 1.3 times it, but three or four times off against films of AlN and GaN, and other entries were rougher."}, "notes": ["r is in Voigt's notation, with x along a and z along c. Symmetry gives the entries that aren't listed, and all change sign in the inverted crystal.", "Each largest value is over all polarisations of the light and directions of the field. The field's sense, which isn't given, is the one that makes r positive, and its parts' signs follow that.", "A field E changes the refractive index n by −n³rE/2.", "The values leave out spin–orbit coupling.", "The remaining notes are on the crystal's structure and ground state.", "A measured crystal that otherwise matches it is reported with a distortion to a lower symmetry, which the calculated one lacks.", "The gap in r²SCAN is typically 20 to 30% too narrow, by our tests."], "values": {"largest_r_pm_per_V": 1.23, "largest_n3r_pm_per_V": 6.4, "largest_n3r_over_the_permittivity_along_the_field_pm_per_V": 0.71, "of_the_largest_r": {"light_polarised": "at θ = 46° from z and φ = 30° from x", "field": "along b", "electrons_part_pm_per_V": -0.11, "ions_part_pm_per_V": 1.34, "clamped_permittivity_along_the_field": 8.99, "vibrations_that_give_most": [{"frequency_cm-1": 111, "part_pm_per_V": 0.96, "kinetic_energy": "64% on Na and 33% on O"}, {"frequency_cm-1": 129, "part_pm_per_V": 0.43, "kinetic_energy": "73% on Na and 21% on O"}]}, "r_pm_per_V": {"r41": 1.2, "r11": 0.06}, "electrons_parts_pm_per_V": {"r41": 0.0, "r11": -0.21}, "ions_parts_pm_per_V": {"r41": 1.2, "r11": 0.28}, "refractive_indices_for_light_polarised": {"across c": 1.728, "along c": 1.741}}, "structure": {"cell": {"a": 5.492, "c": 13.563}, "sites": [["Na", "3a", 0.2772, 0, "1/3"], ["Na", "6c", 0.0755, 0.3771, 0.9175], ["Re", "3b", 0.3773, 0, "5/6"], ["O", "3b", 0.7003, 0, "5/6"], ["O", "6c", 0.1605, 0.8372, 0.9405], ["O", "6c", 0.1675, 0.6609, 0.7705]], "relaxed_in": "r²SCAN", "starting_structure": "a measured one from the Crystallography Open Database"}, "ground_state": {"method": "r²SCAN", "program": "dft", "energy_above_hull_meV_per_atom": 0, "magnetic_order": "none"}, "notes_on_the_results": {"notes": ["The electrons' response keeps r²SCAN's own gap, which is about 2.9 eV on its k-mesh, though a mesh can miss the band edges. The cell is clamped, as above its acoustic resonances, so the part that a piezoelectric strain adds is left out.", "An assumed error of 0.06 eV/Å² in the force constants could change the largest r by about 0.14 pm/V.", "The product n³r is largest for about the same light and field as r.", "The ratio of n³r to the clamped permittivity along the field is largest for about the same light and field as r.", "The remaining notes are on the crystal's structure and ground state.", "The crystal's relaxation began in space group P3_1 with 27 atoms in the primitive cell, and ended within 0.03 Å of the higher symmetry of space group P3_121."]}, "run_times": {"this_property": ["r²SCAN DFPT Raman tensors and χ⁽²⁾ with their ground state (27 atoms, 50 k-points, further k-points of its own for the field's response): 2.1 min on 16 vCPUs (Intel Xeon).", "r²SCAN DFPT Γ-point phonons, permittivity and Born charges with their ground state (27 atoms, 50 k-points, further k-points of its own for the field's response): 56 s on 16 vCPUs (AMD EPYC).", "Together these used 49 vCPU-minutes."]}}